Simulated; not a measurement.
{"formula": "Ni6OF11", "space_group": "P1", "property": "band gap", "method": {"name": "HSE06, without phonons or spin–orbit coupling", "program": "dft", "known_error": "In our tests on 44 magnetic insulators of 3d metals, HSE06 missed the measured gap, mostly an edge of absorption, by 0.7 eV on average, and was usually too wide."}, "notes": ["Excitations within a partly filled d shell can absorb light far below this gap.", "The remaining notes are on the crystal's structure and ground state.", "r²SCAN+U can choose the wrong magnetic order, or give one to a crystal that really has none."], "structure": {"cell": {"a": 4.657, "b": 5.569, "c": 7.704, "alpha": 86.16, "beta": 89.64, "gamma": 89.5}, "sites": [["Ni", "1a", 0, 0, 0], ["Ni", "1a", 0.0008, 0.6644, 0.3301], ["Ni", "1a", 0.0113, 0.326, 0.6612], ["Ni", "1a", 0.4919, 0.1667, 0.3393], ["Ni", "1a", 0.4949, 0.8405, 0.6634], ["Ni", "1a", 0.5042, 0.4976, 0.996], ["O", "1a", 0.305, 0.1289, 0.5644], ["F", "1a", 0.1958, 0.2989, 0.8976], ["F", "1a", 0.1996, 0.6302, 0.5628], ["F", "1a", 0.1984, 0.9633, 0.2309], ["F", "1a", 0.3047, 0.4647, 0.2286], ["F", "1a", 0.3044, 0.7972, 0.8977], ["F", "1a", 0.6942, 0.1989, 0.1045], ["F", "1a", 0.699, 0.5343, 0.7607], ["F", "1a", 0.7023, 0.8676, 0.4323], ["F", "1a", 0.8025, 0.0351, 0.7684], ["F", "1a", 0.805, 0.6996, 0.0975], ["F", "1a", 0.8046, 0.3672, 0.4321]], "relaxed_in": "r²SCAN+U (U = 2.4 eV on Ni)", "starting_structure": "a calculated one from the Materials Project"}, "values": {"band_gap_eV": 2.98, "gap_type": null, "least_direct_gap_eV": null, "sizes_of_the_largest_moments_within_atomic_spheres_μB": {"Ni": 1.8, "O": 0.81}}, "ground_state": {"method": "r²SCAN+U", "program": "dft", "energy_above_hull_meV_per_atom": 34, "band_gap_eV": 1.52, "magnetic_order": "antiferromagnetic"}, "notes_on_the_results": {"notes": ["Whether the gap is direct is left open, since the calculated cell, of 36 atoms, is nearly 6 copies of a smaller one, whose bands it folds together."]}, "run_times": {"this_property": ["HSE06 single point with band energies (36 atoms, 20 k-points, bands at 6 k-points, spin-polarised): 2.6 min on 32 vCPUs (AMD EPYC)."]}}